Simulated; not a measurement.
{"formula": "Fe2P2O7·2H2O", "space_group": "P2_1/c", "property": "altermagnetism and spin splitting", "method": {"name": "r²SCAN+U (U = 2.5 eV on Fe)", "program": "dft", "known_error": "Its classing of a given order agreed with a second analysis for all 137 antiferromagnets in our tests, so it is as sure as the calculated order and structure."}, "notes": ["The remaining notes are on the crystal's structure and ground state.", "In our tests on oxides, the gap in r²SCAN with a U missed measured ones by 0.5 eV on average, and was about as often too wide as too narrow.", "r²SCAN+U can choose the wrong magnetic order, or give one to a crystal that really has none."], "values": {"is_altermagnet": false, "largest_spin_moment_within_a_sphere_μB": 3.47, "best_other_order_less_best_altermagnet_meV_per_magnetic_atom": -2.4}, "structure": {"cell": {"a": 6.461, "b": 14.2, "c": 9.271, "beta": 127.66}, "sites": [["Fe", "4e", 0.1864, 0.1107, 0.4209], ["Fe", "4e", 0.2875, 0.7458, 0.8418], ["H", "4e", 0.0158, 0.5503, 0.6825], ["H", "4e", 0.1617, 0.0243, 0.7639], ["H", "4e", 0.3506, 0.601, 0.5222], ["H", "4e", 0.4578, 0.1723, 0.8254], ["P", "4e", 0.1551, 0.1875, 0.0814], ["P", "4e", 0.3827, 0.5848, 0.1449], ["O", "4e", 0.047, 0.5032, 0.2873], ["O", "4e", 0.0665, 0.2018, 0.1996], ["O", "4e", 0.064, 0.6623, 0.6146], ["O", "4e", 0.1913, 0.6433, 0.1516], ["O", "4e", 0.3309, 0.2311, 0.6063], ["O", "4e", 0.3353, 0.0944, 0.1582], ["O", "4e", 0.3202, 0.019, 0.6267], ["O", "4e", 0.4224, 0.6239, 0.0101], ["O", "4e", 0.4742, 0.6507, 0.5527]], "relaxed_in": "r²SCAN+U (U = 2.5 eV on Fe)", "starting_structure": "a measured one from the Crystallography Open Database"}, "ground_state": {"method": "r²SCAN+U", "program": "dft", "energy_above_hull_meV_per_atom": 0, "magnetic_order": "antiferromagnetic"}, "notes_on_the_results": {"notes": ["In the calculated order, spins are parallel out to 4.60 Å, and opposed in all of the Fe2–Fe2 pairs at 4.64 Å and in all of the Fe1–Fe1 pairs at 4.71 Å. An element's sites are numbered as they come in the structure. The real crystal's pattern can be another.", "It isn't an altermagnet, since a translation takes one spin's atoms to the other's, which makes the two spins' bands the same at every k-point. Of the orders that were searched, the best altermagnet lies 2.4 meV per Fe higher. That compares the best order of each sort on the structure and k-points of the search's rougher runs, and so leaves out what each gains by relaxing."]}}